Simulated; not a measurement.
{"what": "Modifying a surface, as before an etch: added HCl, on a rearranged form of amorphous SiO₂ with OH", "coverage": "4 HCl molecules in the cell, which is 2.8 per nm²", "series": "The coverage changes, through 1, 2, 4, 6 and 8 in the cell.", "method": "Plane-wave PAW DFT in our DFT code, with a smooth cutoff centred on 570 eV, a Γ-centred 2×2 mesh, a dipole correction, and Gaussian smearing of 0.02 eV, extrapolated to zero. Slabs and gases were relaxed in r²SCAN+rVV10. RPBE, rev-vdW-DF2 and HSE06 are single points on the r²SCAN+rVV10 structures and lattice, and of those only rev-vdW-DF2 has dispersion. The cell keeps the untreated lattice, so a modified layer can be strained. Energies have no zero-point, thermal or spin–orbit terms, and none is a barrier. Each slab's energy had a search for lower electronic states, spin-polarised ones included (a lighter one in HSE06). Each gas is the lowest of a few shapes, in each functional's own lowest spin, which needn't be the measured ground state.", "starting_surface": "H₁₂O₆₀Si₂₉, over 145.1 Å². The slab was cut from a glass that the learned potential PET-MAD-S 1.6 quenched from the melt, and that r²SCAN+rVV10 relaxed to zero stress. Its lower part is held, and the cut bonds there are capped with H or OH. That potential chose which silanols to condense, and annealed the top, and r²SCAN+rVV10 then chose among several forms. This is one patch of 1.5 nm² of one glass, whose sites differ from each other and from other patches'. It has strained small rings, and hollows about 5 Å deep. All that, and any count in its name, describes the surface as it was first made. A further search with nothing added, on learned potentials and then in DFT, found a rearranged form, which is the start here. Its energy against the first, in eV a cell, is -1.62 in r²SCAN+rVV10, -2.00 in RPBE and -1.62 in rev-vdW-DF2. Back bonds broken: 3 Si–O. New ones: 2 Si–O. Atoms other than H, N, O, S and halogens that lie over 1.2 Å from the first places that they best match: 4 Si (up to 2.2 Å). Its top, from which heights count, lies 0.6 Å above the first form's. A real surface needn't have this form.", "search": "Basin hopping with short anneals, on the learned potentials PET-MAD-XS and PET-MAD-S (1.6), which have no spin, tried 5,396 structures, with the added atoms on the surface, in its bonds and beneath it. From the lowest, 400 more were tried on another learned potential. The lowest from a search that began on the surface as it was first made was a start and a candidate too. The lowest structures with other added elements were also tried here, first on a learned potential. The surface's own atoms could move, but none was added or lost. A structure didn't count if a molecule had come off (but for a hydride that hydrogen bonds hold), if two like added atoms had bonded, if one lay among the held atoms, or if it stood over 6 Å above the starting top. DFT calculated 21 of them and relaxed 18, with PET-MAD-S choosing the optimiser's steps. The lowest in this cell needn't be the real surface's form, nor one that it can reach.", "known_errors": "This surface's values haven't been checked against measurements. On elemental metals, r²SCAN+rVV10 overbound 14 measured adatoms by a mean 12% of their bonds (0.41 eV), and RPBE erred by 5%. Against nine measured enthalpies of reactions among main-group gases, the bare electronic energies were off by a mean 2% (0.16 eV) in r²SCAN+rVV10, 8% in RPBE, 5% in rev-vdW-DF2 and 2% in HSE06. Against four of tungsten's fluorides, which also lack spin–orbit coupling, r²SCAN+rVV10 overbound by a mean 7% (0.9 eV). Removal energies haven't been checked against measurements, and aren't etch rates. They can jump by several eV between coverages, with how well the hole heals. Of about 1,600 whose remaining atoms another calculation also reached, a fifth were over 10% lower with the rest in its lowest known form. RPBE's removal energies can be far below the others'. In one test each on Si, TiN and HfO₂, relaxing the slabs in RPBE at its own volume raised them by 1, 5 and 19% (up to 0.65 eV), which closed under a fifth of that difference. A second search, twice as hard and from another seed, ended over 0.05 eV a cell above or below the first in 3 of 78 plain overlayers, and in 33 of 76 rebuilt layers. Those 33 differed by a median 3% of the mean reaction energy (0.04 eV), and four by over 10%. On the same structures and one k-point, VASP differed from our DFT code by a mean 0.7% in both 173 reaction energies (0.01 eV) and 100 removal energies (0.03 eV). Lower structures can still have been missed. A rebuilt layer's shift of levels depends on the structure that its search ended in, which all the methods share. In 76 such layers a second search moved it by a mean 22% (0.24 eV) in r²SCAN+rVV10, and by up to 2 eV, with a change of sign. It moved 78 plain overlayers' shifts by a mean 4%, and seven of those by 0.05 to 0.5 eV.", "lowest_structure_in_r²SCAN+rVV10": "Back bonds broken in the cell: 1. Added atoms that lie beneath a neighbour, other than H on N, O or a halogen: 0. Still whole: 1 of the 4 HCl. Formed, and still on the surface: 1 H₃O⁺.", "reaction_energies_eV (negative is downhill)": [{"reaction": "HCl(g) → HCl(surface, split or whole)", "mean_from_the_starting_surface": {"r²SCAN+rVV10": -0.56, "RPBE": -0.18, "rev-vdW-DF2": -0.51, "HSE06": -0.38}, "methods_on_its_sign": "they agree", "mean_from_2_to_4_in_the_cell": {"r²SCAN+rVV10": -0.43, "RPBE": -0.06, "rev-vdW-DF2": -0.38, "HSE06": -0.27}}], "taking_off_an_atom": {"about": "The energy to take one atom of the surface into the gas, alone or with ligands from within 5 Å. PET-MAD-S ranked up to 12 unlike atoms that have enough within that reach, mostly with only their own and the nearest others, and DFT relaxed what the easiest of those left behind. That had no further search, so each value is an upper bound on its reaction's energy in this cell. A lone atom was taken from a modified site. Bonds and moves are net changes, since a like atom can drop into the hole. Only these products were tried.", "from_this_surface": [{"leaves_as": "H₂O(g)", "its_unpaired_electrons_in_r²SCAN+rVV10": 0, "energy_eV": {"r²SCAN+rVV10": 1.15, "RPBE": 0.49, "rev-vdW-DF2": 1.05, "HSE06": 0.84}, "methods_on_the_sign": "they agree", "bonds_cut": {"Si–O": 1, "O–H": 1}, "net_bonds_gained_by_the_rest": {"Si–O": 1}, "its_ligands": "It had 1 of its 2 ligands, and took 1 from other atoms.", "atoms_tried": 12, "largest_move_of_the_rest_Å": 2.13}]}, "the_modified_layer": {"about": "All in r²SCAN+rVV10, as means over each group. For the surface's own atoms, two numbers are the values before and after the modification. Bonds are judged by distance. A back bond joins two of the starting surface's atoms, other than H and terminal groups, and counts as broken once it's 25% longer or another atom has gone into it. ICOHP (more negative for a stronger covalent bond, and not a bond energy) and the bond order ICOBI come from our DFT code's own, still provisional projection, and compare only between bonds of the same elements. Bader's charges are left out where their basins are in doubt. Löwdin's depend on the projection, and show only trends.", "added_atoms": [{"atoms": "2 Cl, bonded to 1 Si", "height_over_those_Å": 0.36, "Bader_charge_e": -0.79, "Löwdin_charge_e": -0.24, "Cl–Si": {"length_Å": 2.032, "ICOHP_eV": -8.1, "ICOBI": 0.89}}, {"atoms": "1 Cl, bonded to 1 H", "height_over_those_Å": 0.1, "Bader_charge_e": -0.4, "Löwdin_charge_e": -0.22, "Cl–H": {"length_Å": 1.326, "ICOHP_eV": -7.21, "ICOBI": 0.8}}, {"atoms": "1 Cl, held by hydrogen bonds alone", "Bader_charge_e": -0.69, "Löwdin_charge_e": -0.48}, {"atoms": "3 H, bonded to 1 O", "height_over_those_Å": -0.12, "Bader_charge_e": 0.66, "Löwdin_charge_e": 0.41, "H–O": {"length_Å": 1.003, "ICOHP_eV": -8.62, "ICOBI": 0.67}}, {"atoms": "1 H, bonded to 1 Cl", "height_over_those_Å": -0.1, "Bader_charge_e": 0.37, "Löwdin_charge_e": 0.24, "H–Cl": {"length_Å": 1.326, "ICOHP_eV": -7.21, "ICOBI": 0.8}}], "lowest_and_highest_added_atom_over_the_starting_top_Å": [-2.39, 1.14], "mean_distance_to_the_nearest_like_added_atom_Å": {"H": 2.2, "Cl": 3.67}, "the_surface's_atoms": [{"atoms": "1 O, bonded to 1 H of the added atoms", "rise_Å": 0.9, "Bader_charge_e": [-1.69, -1.49], "change_of_Löwdin_charge_e": 0.07, "back_bonds_an_atom": {"before": 2.0, "kept": 1.0, "broken": 1.0}, "kept_back_bonds": {"to": "Si", "length_Å": [1.637, 1.614], "ICOHP_eV": [-8.69, -9.05], "ICOBI": [0.727, 0.806]}}, {"atoms": "1 lifted O, bonded to 2 H of the added atoms", "rise_Å": 1.93, "Bader_charge_e": [-1.45, -1.23], "change_of_Löwdin_charge_e": 0.23}, {"atoms": "2 Si, bonded to 1 Cl of the added atoms", "rise_Å": 0.01, "Bader_charge_e": [3.35, 3.29], "change_of_Löwdin_charge_e": -0.17, "back_bonds_an_atom": {"before": 3.0, "kept": 2.5, "broken": 0.5}, "kept_back_bonds": {"to": "O", "length_Å": [1.633, 1.621], "ICOHP_eV": [-8.75, -8.74], "ICOBI": [0.733, 0.752]}}], "broken_back_bonds_in_the_cell": 1, "held_by_hydrogen_bonds_alone": {"H₃O⁺": 1, "HCl": 1, "Cl⁻": 1}}, "levels_eV": {"about": "The edges are the highest filled and lowest empty levels on the mesh, from the vacuum over the top face. The whole slab's are often states of its untreated back, so the upper half's take only levels with a third or more of their weight above about the starting slab's middle, and can jump by 1 eV or more as a level crosses that share. They are a thin slab's, which may be surface states, and aren't the bulk's ionisation energy or electron affinity.", "edges": {"r²SCAN+rVV10": {"before": {"whole_slab": [-8.07, -1.61], "upper_half": [-8.07, -1.61]}, "after": {"whole_slab": [-8.09, -2.25], "upper_half": [-8.09, -2.25]}}, "HSE06": {"before": {"whole_slab": [-9.01, -1.45], "upper_half": [-9.01, -1.45]}, "after": {"whole_slab": [-8.71, -2.04], "upper_half": [-8.71, -2.04]}}}, "rise_of_the_vacuum_level_over_the_held_atoms'_potential": {"r²SCAN+rVV10": 0.72, "RPBE": 0.71, "rev-vdW-DF2": 0.7, "HSE06": 0.73}}, "other_structures": {"others_that_r²SCAN+rVV10_relaxed_to_within_0.01_to_0.2_eV_a_cell": 9, "some_with_other_sites_or_bonds (which needn't be the next lowest)": [{"r²SCAN+rVV10_energy_above_this_one_eV_a_cell": 0.07, "added_atoms": "3 H bonded to 1 O; 2 Cl bonded to 1 H; 2 Cl bonded to 1 Si; 1 H bonded to 2 Cl. Broken bonds of the surface's own: 2."}, {"r²SCAN+rVV10_energy_above_this_one_eV_a_cell": 0.45, "added_atoms": "4 Cl bonded to 1 H; 4 H bonded to 1 Cl. Broken bonds of the surface's own: 0."}]}, "structure": {"about": "Relaxed in r²SCAN+rVV10, in Cartesian Å, and without its 52 deepest atoms.", "cell": [[12.048, 0.0, 0.0], [-0.184, 12.041, 0.0], [0.0, 0.0, 30.0]], "added": ["Cl 3.16 3.85 14.29", "H 4.44 4.16 14.19", "Cl 6.41 4.82 14.04", "H 4.04 7.01 13.43", "H 5.32 7.70 12.75", "H 6.63 3.36 12.62", "Cl 0.22 3.22 11.43", "Cl 4.28 3.81 10.75"], "others": ["H 5.54 6.42 13.79", "O 5.00 7.29 13.62", "H 2.46 5.67 13.16", "O 2.62 6.59 12.89", "H 7.52 5.64 12.29", "H 8.59 2.24 12.04", "O 9.56 2.12 11.96", "O 6.84 2.70 11.92", "O 0.47 7.51 11.54", "Si 2.06 7.21 11.49", "O 7.67 6.09 11.44", "O 5.50 8.32 11.32", "O 2.92 8.58 11.29", "Si 10.33 2.98 10.86", "H 6.23 7.94 10.83", "O 9.99 7.11 10.74", "O 4.40 10.69 10.73", "O 9.68 4.44 10.64", "Si 5.91 2.62 10.60", "Si 4.26 9.10 10.56", "Si 8.95 5.87 10.49", "O 5.46 1.09 10.39", "Si 11.48 7.53 10.28", "O 2.33 6.19 10.25", "O 10.49 11.27 10.02", "H 10.49 0.16 9.87", "Si 4.58 11.89 9.65", "O 11.61 8.98 9.61", "O 10.37 2.13 9.45", "O 6.75 3.12 9.31", "O -0.09 6.34 9.26", "O 3.32 0.29 9.10", "O 4.25 8.77 8.99", "O 8.38 5.95 8.97", "Si 11.41 10.46 8.97", "Si 1.44 5.94 8.92", "O 0.76 11.23 8.70", "O 6.63 7.88 8.49", "O 5.54 11.36 8.44", "O 1.62 4.41 8.43", "O 7.72 0.93 8.22", "Si 2.02 0.26 8.15", "O 8.07 10.40 8.11", "O 1.40 1.76 8.08", "Si 7.40 2.49 7.98", "Si 7.93 7.06 7.93", "Si 10.23 2.48 7.87", "Si 5.21 8.22 7.81", "O 1.90 6.98 7.77"]}, "beyond_DFT": {"method": "The RPA is exact exchange and the random-phase approximation's correlation on PBEsol's orbitals, in our DFT code, as single points without spin on the r²SCAN+rVV10 structures, and rSE adds renormalised single excitations. The slabs have one shifted k-point, or 2×2 where that needed a large correction, and 10 Å or more of vacuum, and the response a cutoff of 200 eV, with our DFT code's own corrections for the mesh and that cutoff. A 2×2 mesh moved three such energies by at most 2%, and six with large corrections by 1 to 22% (about 0.02 eV at most). 400 eV moved three on Si(100) by about 1%. These values haven't been checked against measurements.", "k_mesh": "1×1", "reaction": "HCl(g) → HCl(surface, split or whole)", "mean_from_the_starting_surface_eV": {"RPA": -0.36, "RPA+rSE": -0.45}}, "run_times": ["r²SCAN+rVV10 relaxation of the starting surface in our DFT code, with other functionals' single points, 2 runs (101 atoms): 621 to 780 s each on 16 vCPUs (AMD EPYC).", "r²SCAN+rVV10 relaxations of a gas in our DFT code, with other functionals' single points, 2 runs (2 to 3 atoms): 291 to 800 s each on 8 vCPUs (AMD EPYC).", "relaxations with the treatment undone, on the learned potential PET-MAD-S (1.6): 28 s on 16 vCPUs (Intel Xeon 6975P-C).", "HSE06 single points in our DFT code, from r²SCAN+rVV10's states, 2 runs (101 to 106 atoms): 789 to 3,020 s each on 32 vCPUs (AMD EPYC 9755, Intel Xeon).", "basin hopping on the learned potentials PET-MAD-XS and PET-MAD-S (1.6), 2 runs (109 atoms): 1,942 to 2,646 s each on 16 vCPUs (AMD EPYC, Intel Xeon).", "random changes to structures, with no calculation, 2 runs: 9 to 10 s each on 4 vCPUs (AMD EPYC).", "relaxations with a learned potential, and not DFT, 4 runs (109 atoms): 3 to 72 s each on one shared H100.", "r²SCAN+rVV10 relaxations of a coverage's candidates in our DFT code, with other functionals' single points (109 atoms): 2,233 s on 16 vCPUs (AMD EPYC 9R45).", "r²SCAN+rVV10 relaxations of the surfaces that products leave behind, in our DFT code, with other functionals' single points (106 atoms): 1,362 s on 16 vCPUs (AMD EPYC 9755).", "the RPA on PBEsol's orbitals, in our DFT code, 3 runs (2 to 109 atoms): 12 to 84 s each on one H100."]}